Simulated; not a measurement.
{"formula": "K2Na(NH2)3", "space_group": "P4_2/m", "property": "band gap under pressure", "method": {"name": "r²SCAN, from cells of slightly less and more volume with the shape and atoms relaxed, at 0 K", "program": "dft", "known_error": "In our tests of r²SCAN on nine mostly stiff crystals without moments, the gap's dE/d ln V was on average 1.0 eV from the measured one and its dE/dP 7 meV per GPa, though a soft crystal's error per GPa can be many times that."}, "notes": ["The remaining notes are on the crystal's structure and ground state.", "The gap in r²SCAN is typically 20 to 30% too narrow, by our tests."], "structure": {"cell": {"a": 6.995, "c": 12.298}, "sites": [["K", "2a", 0, 0, 0], ["K", "2f", 0.5, 0.5, 0.25], ["K", "4i", 0, 0.5, 0.152], ["Na", "4j", 0.3647, 0.3287, 0], ["N", "4j", 0.2749, 0.6599, 0], ["N", "8k", 0.1894, 0.7324, 0.3356], ["H", "8k", 0.0611, 0.668, 0.3521], ["H", "8k", 0.1512, 0.8344, 0.2802], ["H", "8k", 0.2501, 0.2927, 0.4351]], "relaxed_in": "r²SCAN", "starting_structure": "a measured one from the Crystallography Open Database"}, "values": {"gap_slope_with_pressure_meV_per_GPa": 129, "gap_slope_with_log_volume_eV": -2.31, "least_direct_gap_slope_with_log_volume_eV": -2.49, "hydrostatic_bulk_modulus_GPa": 18.0}, "ground_state": {"method": "r²SCAN", "program": "dft", "energy_above_hull_meV_per_atom": 0, "band_gap_eV": 2.61, "magnetic_order": "none"}, "notes_on_the_results": {"notes": ["With 2% less and more volume (steps of 0.02 in ln V), and the shape and atoms relaxed, the pressure changes by +0.38 and −0.34 GPa, which is a bulk modulus of 18.0 GPa. Each 1% of volume changes a by 0.31% and c by 0.38%.", "The r²SCAN gap changes by +47 meV when squeezed and by −46 meV when stretched, so dE/d ln V is −2.31 eV and dE/dP is 128.6 meV per GPa.", "The least direct gap changes by +51 meV when squeezed and by −49 meV when stretched, so its dE/d ln V is −2.49 eV and its dE/dP is 138.2 meV per GPa."]}, "run_times": {"this_property": ["r²SCAN relaxation in a fixed cell, 5 runs (48 atoms, 64 k-points): from 12 s (1 step) to 37 s (5 steps) on 16 vCPUs (AMD EPYC), summing to 2.2 min.", "r²SCAN single point with band energies, 3 runs (48 atoms, 16 k-points, bands at 22 k-points): 9 to 14 s each on 16 vCPUs (AMD EPYC), summing to 34 s.", "Together these used 44 vCPU-minutes."]}}